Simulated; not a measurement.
{"formula": "Pd2AuBi", "space_group": "P4/mmm", "property": "Bader charges", "method": {"name": "r²SCAN, with Bader's analysis of the density", "program": "our DFT code", "known_error": "In our tests on over 100 crystals, our DFT code's and VASP's mean charges of an element differed by 0.01 e in the median, and by about 0.3 e at most, in perchlorates, where our DFT code's match a calculation with all the electrons."}, "notes": ["A Bader charge is not an oxidation state: in a salt it's usually smaller, and in an alloy it also counts how the atoms share the space.", "Our own script averages the atoms' charges, and gives any maximum of the density on a bond between two like atoms of a non-metal or metalloid to those atoms.", "Electrons between the atoms, as in an electride, count as an atom's unless the density has a maximum there.", "The values leave out spin–orbit coupling."], "caution": "The crystal's structure or ground state is in some doubt; see the notes after the results.", "structure": {"cell": {"a": 3.481, "c": 6.082}, "sites": [["Pd", "2g", 0, 0, 0.2386], ["Au", "1c", 0.5, 0.5, 0], ["Bi", "1d", 0.5, 0.5, 0.5]], "relaxed_in": "r²SCAN", "starting_structure": "a calculated one from the Alexandria database"}, "values": {"mean_charges_e": {"Pd": -0.16, "Au": -0.25, "Bi": 0.57}, "mean_basin_volumes_Å3": {"Pd": 17.1, "Au": 19.3, "Bi": 20.2}}, "ground_state": {"method": "r²SCAN", "program": "our DFT code", "energy_above_hull_meV_per_atom": 55, "magnetic_order": "none"}, "notes_on_the_results": {"notes": ["The remaining notes are on the crystal's structure and ground state.", "Another structure of this formula, one from the Materials Project in space group Fm-3m, lies 30 meV per atom below the crystal."]}, "run_times": {"this_property": ["Our DFT code, r²SCAN single point with Bader charges (4 atoms, 2,800 k-points): 19 s on 4 vCPUs (Intel Xeon)."]}}